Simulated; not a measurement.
{"formula": "Ta4GaSi", "space_group": "P4/mcc", "property": "relaxed structure and formation energy", "method": {"name": "r²SCAN", "program": "our DFT code", "known_error": "On alloys and other crystals with few anions or none in our tests, it missed measured formation enthalpies by 0.05 eV per atom and volumes by 1.5% on average. Its competing phases and elements may have used one too. Put on one zero, their energies agreed within 0.13 meV per atom in nine of ten, but about one magnetic run in fifty ended in another state."}, "notes": ["A learned potential took the relaxation's first steps, and DFT finished it. No distortion of lower symmetry was looked for, except any that an order of spins or orbitals brings, so the crystal may be unstable against one.", "The values with spin–orbit coupling rest on a further run, with no atom moved. All the others leave it out. In our tests on six compounds, our DFT code and VASP differed by 0.01 eV per atom on average in the coupling's effect on the formation energy.", "The hull is built from a list of measured and predicted phases of these elements, in the same method. Most of those were relaxed by a learned potential and then loosely by DFT, which in a few left the potential's cell as it was.", "In our tests the cohesive energies of 22 transition metals missed by 0.4 eV per atom on average, and a compound carries its elements' errors in proportion.", "The states at the Fermi level are averaged over about 0.1 eV.", "The formation energy is relative to bcc Ta, α-Ga and diamond Si.", "Our list of phases has no other structure of this formula, so none was compared."], "structure": {"cell": {"a": 6.221, "c": 5.08}, "sites": [["Ta", "8m", 0.1664, 0.3461, 0], ["Ga", "2a", 0, 0, 0.25], ["Si", "2c", 0.5, 0.5, 0.25]], "relaxed_in": "r²SCAN", "before_relaxation": {"source": "a calculated one, made by putting other elements into a structure from the Materials Project or the Crystallography Open Database and relaxing it with the learned potential PET-OMat", "space_group": "P4/mcc", "cell": {"a": 6.24, "c": 5.134}, "sites": [["Ta", "8m", 0.167, 0.3472, 0], ["Ga", "2a", 0, 0, 0.25], ["Si", "2c", 0.5, 0.5, 0.25]]}}, "values": {"formation_energy_eV_per_atom": -0.468, "energy_above_hull_meV_per_atom": 10, "cohesive_energy_eV_per_atom": 7.02, "band_gap_eV": 0.0, "states_at_fermi_level_per_eV_per_atom": 0.54, "unenhanced_sommerfeld_coefficient_mJ_per_K2_per_mol_of_atoms": 1.26, "density_g_per_cm3": 13.88, "volume_Å3_per_atom": 16.39, "magnetic_order": "none", "formation_energy_with_spin_orbit_eV_per_atom": -0.485, "band_gap_with_spin_orbit_eV": 0.0, "states_at_fermi_level_with_spin_orbit_per_eV_per_atom": 0.54, "dimensions_of_bonding": 3, "is_polar": false, "nearest_neighbours_Å": {"Ga–Ga": 2.54, "Si–Si": 2.54, "Ta–Si": 2.61}, "neighbours": {"Ta": "2 Si at 2.61 Å, 2 Ga at 2.71 Å and 11 Ta at 2.82 to 3.38 Å", "Ga": "2 Ga at 2.54 Å and 8 Ta at 2.71 Å", "Si": "2 Si at 2.54 Å and 8 Ta at 2.61 Å"}, "lowest_mixture_of_other_formulas": [{"formula": "Ta5GaSi2", "space_group": "I4/mcm", "share_of_atoms": 0.667, "formation_energy_eV_per_atom": -0.6, "structure_is_by_analogy": true}, {"formula": "Ta2Ga", "space_group": "I4/mcm", "share_of_atoms": 0.25, "formation_energy_eV_per_atom": -0.308, "structure_is_from": "OQMD"}, {"formula": "Ta", "space_group": "P-42_1m", "share_of_atoms": 0.083, "formation_energy_eV_per_atom": -0.01, "lies_below_the_elements_reference": true, "structure_is_from": "the Materials Project"}], "energy_above_that_mixture_meV_per_atom": 10}, "notes_on_the_results": {"notes": ["The relaxed crystal is itself among the listed phases, one from OQMD.", "No lower state came from starting with parallel spins."]}, "run_times": {"relaxation_and_ground_state": ["The learned potential PET-MAD, first guess at the structure, which DFT may not use (12 atoms): 10 s on 4 vCPUs (AMD EPYC).", "Our DFT code, r²SCAN single point, 5 runs (12 atoms): from 11 s (160 k-points, spin-polarised, light settings) to 34 s (432 k-points) on 4 vCPUs, summing to 96 s.", "Our DFT code, r²SCAN relaxation (12 atoms, 180 k-points, 7 steps): 13 s on 4 vCPUs (AMD EPYC 9R45).", "Our DFT code, r²SCAN single point with band energies (12 atoms, 250 k-points, bands at 115 k-points): 11 s on 16 vCPUs (AMD EPYC).", "Our DFT code, r²SCAN single point with density of states (12 atoms, 108 k-points, 864-point k-mesh for the density of states): 16 s on 4 vCPUs (Intel Xeon 6975P-C).", "Our DFT code, r²SCAN+SOC single point with density of states (12 atoms, 108 k-points, 864-point k-mesh for the density of states): 69 s on 4 vCPUs (AMD EPYC).", "Together these used 17 vCPU-minutes."]}}